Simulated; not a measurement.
{"formula": "Tl3MnPu2Se6", "space_group": "C2/m", "property": "Bader charges", "method": {"name": "r²SCAN+rVV10, with Bader's analysis of the density", "program": "our DFT code", "known_error": "In our tests on over 100 crystals, our DFT code's and VASP's mean charges of an element differed by 0.01 e in the median, and by about 0.3 e at most, in perchlorates, where our DFT code's match a calculation with all the electrons."}, "notes": ["A Bader charge is not an oxidation state: in a salt it's usually smaller, and in an alloy it also counts how the atoms share the space.", "Our own script averages the atoms' charges, and gives any maximum of the density on a bond between two like atoms of a non-metal or metalloid to those atoms.", "Electrons between the atoms, as in an electride, count as an atom's unless the density has a maximum there.", "The values leave out spin–orbit coupling.", "The remaining notes are on the crystal's structure and ground state.", "A partly filled 5f shell has several states in r²SCAN, and a calculation can end in one that is up to 0.1 eV per atom above the lowest, with another gap and another ranking of the magnetic orders.", "r²SCAN puts the filled 5f levels of plutonium too high and the empty ones too low, which can close a gap, and then makes its magnetic order unreliable.", "Without a U, r²SCAN+rVV10 can turn an insulating sulfide or selenide with moments into a metal, as r²SCAN did GaV₄S₈ in our tests, though most such metals had no gap in HSE06 either.", "r²SCAN+rVV10 can give a metal moments that are too large, or that the real one lacks, and can choose the wrong order."], "caution": "The crystal's structure or ground state is in some doubt; see the notes after the results.", "structure": {"cell": {"a": 7.076, "b": 12.367, "c": 8.013, "beta": 107.6}, "sites": [["Tl", "2a", 0, 0, 0], ["Tl", "4g", 0, 0.3293, 0], ["Mn", "2d", 0, 0.5, 0.5], ["Pu", "4h", 0, 0.1657, 0.5], ["Se", "4i", 0.2454, 0, 0.7081], ["Se", "8j", 0.2269, 0.3402, 0.6997]], "relaxed_in": "r²SCAN+rVV10", "starting_structure": "a calculated one from the Alexandria database"}, "values": {"mean_charges_e": {"Tl": 0.55, "Mn": 1.2, "Pu": 1.75, "Se": -1.06}, "mean_basin_volumes_Å3": {"Tl": 30.3, "Mn": 13.1, "Pu": 20.7, "Se": 31.5}}, "ground_state": {"method": "r²SCAN+rVV10", "program": "our DFT code", "energy_above_hull_meV_per_atom": 19, "magnetic_order": "ferromagnetic", "kind_of_order_is_decided_in_this_method": false}, "notes_on_the_results": {"notes": ["The remaining notes are on the crystal's structure and ground state.", "The ground state's moments on plutonium are the spins alone, without the orbital moments that spin–orbit coupling brings. The real moments on plutonium, and their order, may be quite different, or they may vanish.", "The magnetic order is undecided, since the lowest states are too close to rank with confidence.", "Spin–orbit coupling takes the ground state's density of states at the Fermi level from 0.27 to 0.42 per eV per atom."]}, "run_times": {"this_property": ["Our DFT code, r²SCAN+rVV10 single point with Bader charges (12 atoms, 294 k-points, spin-polarised): 1.7 min on 16 vCPUs (AMD EPYC)."]}}